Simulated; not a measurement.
{"formula": "Na3CeNp2Se6", "space_group": "C2/m", "property": "band gap", "method": {"name": "HSE06, without phonons or spin–orbit coupling", "program": "dft", "known_error": "We have no test on such magnets, and in our tests on four magnetic dioxides of actinides HSE06 missed the measured gap by 0.3 eV on average."}, "notes": ["The least direct gap is taken within one spin.", "Spin–orbit coupling, which is left out, splits a partly filled f shell, and may change this gap markedly.", "Coordinates of k are in the reciprocal axes of the conventional cell.", "The remaining notes are on the crystal's structure and ground state.", "r²SCAN leaves the 4f electron of trivalent Ce at the Fermi level, which can make an insulator a metal. A partly filled 4f shell has several states in r²SCAN, and a calculation can end in one that is up to 0.1 eV per atom above the lowest.", "A partly filled 5f shell has several states in r²SCAN, and a calculation can end in one that is up to 0.1 eV per atom above the lowest, with another gap and another ranking of the magnetic orders.", "The ground state's moments on neptunium are the spins alone, without the orbital moments that spin–orbit coupling brings. The real moments on neptunium, and their order, may be quite different, or they may vanish.", "r²SCAN puts the filled 5f levels of neptunium too high and the empty ones too low, so the real gap may be much wider than r²SCAN's.", "r²SCAN+rVV10 can choose the wrong magnetic order, or give one to a crystal that really has none."], "caution": "The crystal's structure or ground state is in some doubt; see the notes after the results.", "structure": {"cell": {"a": 7.373, "b": 12.786, "c": 7.278, "beta": 109.78}, "sites": [["Na", "2a", 0, 0, 0], ["Na", "4g", 0, 0.3339, 0], ["Ce", "2d", 0, 0.5, 0.5], ["Np", "4h", 0, 0.1666, 0.5], ["Se", "4i", 0.243, 0, 0.7397], ["Se", "8j", 0.2479, 0.332, 0.7391]], "relaxed_in": "r²SCAN+rVV10", "starting_structure": "a calculated one from the Alexandria database"}, "values": {"band_gap_eV": 1.54, "gap_type": "indirect", "valence_top_at": "Γ", "conduction_bottom_at": "zone-boundary point k = (0, 1, 0)", "least_direct_gap_eV": 1.84, "least_direct_gap_at": "zone-boundary point k = (0, 1, 0)", "band_gap_with_spin_orbit_eV": null}, "ground_state": {"method": "r²SCAN+rVV10", "program": "dft", "energy_above_hull_meV_per_atom": 0, "band_gap_eV": 0.67, "band_gap_with_spin_orbit_eV": 0.55, "magnetic_order": "ferromagnetic", "kind_of_order_is_decided_in_this_method": false}, "notes_on_the_results": {"notes": ["Both edges belong to the majority spin.", "HSE06 with spin–orbit coupling isn't set up here for magnets. The change that the coupling makes in r²SCAN+rVV10 would leave a gap of 1.42 eV, but what it does to this partly filled shell there needn't hold in HSE06.", "The remaining notes are on the crystal's structure and ground state.", "The magnetic order is undecided, since the lowest states are too close to rank with confidence.", "The gap depends on the order: in r²SCAN+rVV10 and on the same k-points, another state, with opposed spins and no net moment, has a gap that is 0.11 eV wider."]}, "run_times": {"this_property": ["HSE06 single point with band energies, with its SCF unconverged, 2 runs (12 atoms, 3×3×3 k-mesh, bands at 7 k-points, spin-polarised): 51 s to 2.5 min each on 16 vCPUs.", "PBEsol+U single point, 2 runs (12 atoms, 8 k-points, spin-polarised): 29 s to 2.5 min each on 4 vCPUs.", "PBEsol+U search for the lowest filling of the orbitals (12 atoms, 8 k-points, spin-polarised, light settings): 63 s on 4 vCPUs (AMD EPYC).", "HSE06 single point with band energies (12 atoms, 3×3×3 k-mesh, bands at 7 k-points, spin-polarised): 13 min on 16 vCPUs (Intel Xeon).", "Together these used 4.7 vCPU-hours."]}}